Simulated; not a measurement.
{"formula": "CsKMgH4", "space_group": "Cmcm", "property": "band gap", "method": {"name": "HSE06, without phonons or spin–orbit coupling, but for the values that name the coupling", "program": "dft", "known_error": "In our tests on 150 semiconductors to which it gave 1 to 4 eV, HSE06 missed the measured gap by 0.3 eV on average, and was up to about 1 eV too narrow in ionic ones."}, "notes": ["HSE06's band edges were sought on its k-mesh, at points where the ground state's bands lie at or near their edges, and where its own levels pointed to a narrower gap. So a place that symmetry doesn't fix is usually taken from those bands, and is only rough.", "Coordinates of k are in the reciprocal axes of the conventional cell."], "values": {"band_gap_eV": 3.97, "gap_type": "indirect", "valence_top_at": "near k = (0.47, 0.08, 0.47)", "conduction_bottom_at": "near k = (0.49, 0, 0)", "least_direct_gap_eV": 4.19, "least_direct_gap_at": "near k = (0.51, 0, 0.48)", "band_gap_with_spin_orbit_eV": 3.96}, "structure": {"cell": {"a": 5.906, "b": 14.502, "c": 5.89}, "sites": [["Cs", "4c", 0, 0.096, 0.25], ["K", "4c", 0, 0.3788, 0.25], ["Mg", "4c", 0, 0.749, 0.25], ["H", "4c", 0, 0.6117, 0.25], ["H", "4c", 0, 0.8823, 0.25], ["H", "8d", 0.25, 0.25, 0]], "relaxed_in": "r²SCAN", "starting_structure": "a calculated one from the Alexandria database"}, "ground_state": {"method": "r²SCAN", "program": "dft", "energy_above_hull_meV_per_atom": 21, "band_gap_eV": 3.45, "magnetic_order": "none"}, "notes_on_the_results": {"notes": ["The gap with spin–orbit coupling is HSE06's, less the 0.01 eV that the coupling takes from the gap in r²SCAN on this structure."]}, "run_times": {"this_property": ["HSE06 single point with band energies (14 atoms, 24 k-points, bands at 8 k-points): 20 s on 16 vCPUs (Intel Xeon).", "r²SCAN+SOC single point with band energies (14 atoms, 36 k-points, with a search for the band edges over many further k-points): 13 s on 16 vCPUs (Intel Xeon).", "Together these used 8.8 vCPU-minutes.", "Of these, the runs added for a study of the band edges with spin–orbit coupling (methods run: r²SCAN+SOC) used 3.5 vCPU-minutes.", "A calculation may also rest on runs that weren't added for it."]}}